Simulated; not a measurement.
{"formula": "Rh5Be6Zn", "space_group": "Immm", "property": "plasma frequency and Fermi velocity", "method": {"name": "r²SCAN", "program": "The DFT code and BoltzTraP2 26.3.1", "known_error": "In our tests on 28 metals, its plasma frequencies missed the measured ones by 13% in the median and were mostly too high, most of all in the magnets Fe and FeSn, at 1.7 and 2.6 times the measured."}, "notes": ["BoltzTraP2 interpolated the bands from 1737 irreducible k-points. The sums over the Fermi surface are at 300 K, without spin–orbit coupling. The plasma frequency is Drude's, unscreened. All electrons are taken to have one mean free path λ, which isn't calculated. Correlations that make electrons heavier are left out."], "structure": {"cell": {"a": 3.899, "b": 5.603, "c": 11.591}, "sites": [["Rh", "2a", 0, 0, 0], ["Rh", "4i", 0, 0, 0.3506], ["Rh", "4j", 0.5, 0, 0.1712], ["Be", "4h", 0, 0.2829, 0.5], ["Be", "8l", 0, 0.233, 0.1756], ["Zn", "2d", 0.5, 0, 0.5]], "relaxed_in": "r²SCAN", "starting_structure": "a calculated one from the Alexandria database"}, "values": {"plasma_frequency_eV": 5.0, "rms_fermi_velocity_1e5_m_per_s": 6.63, "resistivity_times_mean_free_path_1e-16_ohm_m2": 14.1, "lowest_plasma_frequency_eV": 4.54, "highest_plasma_frequency_eV": 5.77, "resistivity_times_mean_free_path_along_best_axis_1e-16_ohm_m2": 11.9, "resistivity_times_mean_free_path_along_worst_axis_1e-16_ohm_m2": 15.8}, "ground_state": {"method": "r²SCAN", "program": "dft", "energy_above_hull_meV_per_atom": 0, "magnetic_order": "none"}, "notes_on_the_results": {"notes": ["The plasma frequency is 5.77 eV along a, 4.60 along b and 4.54 along c, with a root mean square of 5.00. On their own k-mesh, these sums have 0.23 states per eV and atom at the Fermi level.", "The resistivity times λ is 11.9 × 10⁻¹⁶ Ω m² along a, 15.4 along c and 15.8 along b, with a harmonic mean of 14.1."]}, "run_times": {"this_property": ["r²SCAN single point with band energies, 8 runs (12 atoms, 360 k-points): from 7 s (bands at 103 k-points) to 26 s (bands at 868 k-points) on 16 vCPUs (Intel Xeon), summing to 2.1 min.", "BoltzTraP2, band interpolation and Boltzmann transport, 4 runs (12 atoms, 4 bands): from 11 s (711 irreducible k-points) to 20 s (1,737 irreducible k-points) on 4 vCPUs (Intel Xeon), summing to 59 s.", "Together these used 38 vCPU-minutes."]}}